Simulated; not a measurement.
{"series": "Ions by the loss of X from Ge(O)X, in the gas", "what_changes": "the ligand X", "about": "These values are gathered from the members' own records, and the series may have further members that aren't given here. A pair of members is compared in the methods that have both. The methods disagree on it if two put it in opposite orders, each by more than any stated margin, and it's otherwise too close to tell if one is within that margin. Signs are counted likewise. A percentage is null where the mean size is within the margin. Agreement between methods doesn't show that they're right.", "quantities": [{"quantity": "the threshold at 0 K of dissociative attachment, with the electron on what is lost, in eV", "methods_and_checks": ["A threshold is the least energy that an electron has to bring for the parts at rest, with no barrier or resonance calculated, and a negative one means that the step gives out energy. Single points in PySCF, in a triple-zeta basis with diffuse functions (quadruple zeta for CCSD(T)), on ωB97X-D3(BJ) structures, with a shared spin–orbit shift and, unless the value is vertical, zero-point energy. A member may never have been made. Each ion has the lowest form that any start reached. Other isomers weren't searched for, and may lie lower. Thresholds of attachment aren't checked against measurements."], "members": [{"member": "e⁻ + Ge(O)H → GeO + H⁻ (X = H)", "ωB97M-V": -0.16, "PBE0-D3(BJ)": 0.16, "r²SCAN-D4": 0.18, "B2GP-PLYP-D3(BJ)": -0.1, "CCSD(T)": -0.15}, {"member": "e⁻ + Ge(O)Me → GeO + CH3⁻ (X = Me)", "ωB97M-V": 0.46, "PBE0-D3(BJ)": 0.77, "r²SCAN-D4": 0.75, "B2GP-PLYP-D3(BJ)": 0.45, "CCSD(T)": 0.4}, {"member": "e⁻ + GeOF → GeO + F⁻ (X = F)", "ωB97M-V": -0.74, "PBE0-D3(BJ)": -0.53, "r²SCAN-D4": -0.44, "B2GP-PLYP-D3(BJ)": -1.06, "CCSD(T)": -0.87}, {"member": "e⁻ + GeOCl → GeO + Cl⁻ (X = Cl)", "ωB97M-V": -2.2, "PBE0-D3(BJ)": -1.91, "r²SCAN-D4": -1.87, "B2GP-PLYP-D3(BJ)": -2.4, "CCSD(T)": -2.28}, {"member": "e⁻ + GeOBr → GeO + Br⁻ (X = Br)", "ωB97M-V": -2.45, "PBE0-D3(BJ)": -2.14, "r²SCAN-D4": -2.1, "B2GP-PLYP-D3(BJ)": -2.59, "CCSD(T)": -2.53}, {"member": "e⁻ + GeOI → GeO + I⁻ (X = I)", "ωB97M-V": -2.72, "PBE0-D3(BJ)": -2.39, "r²SCAN-D4": -2.35, "B2GP-PLYP-D3(BJ)": -2.73, "CCSD(T)": -2.75}, {"member": "e⁻ + GeO(OH) → GeO + OH⁻ (X = OH, hydroxo)", "ωB97M-V": -0.09, "PBE0-D3(BJ)": 0.17, "r²SCAN-D4": 0.2, "B2GP-PLYP-D3(BJ)": -0.37, "CCSD(T)": -0.24}], "agreement": {"margin": 0.05, "all methods": {"on_each_member's_sign": {"agree": 5, "disagree": 2}, "on_each_pair's_order": {"agree": 20, "disagree": 1}}, "PBE0-D3(BJ) against ωB97M-V": {"on_each_member's_sign": {"agree": 5, "disagree": 2}, "on_each_pair's_order": {"agree": 20, "disagree": 0, "too_close_to_tell": 1}, "mean_difference": 0.29, "mean_absolute_difference_as_percent_of_the_mean_size": 23.0, "mean_absolute_difference_in_changes_between_members_as_percent_of_their_mean_size": 3.1}, "r²SCAN-D4 against ωB97M-V": {"on_each_member's_sign": {"agree": 5, "disagree": 2}, "on_each_pair's_order": {"agree": 20, "disagree": 0, "too_close_to_tell": 1}, "mean_difference": 0.324, "mean_absolute_difference_as_percent_of_the_mean_size": 25.7, "mean_absolute_difference_in_changes_between_members_as_percent_of_their_mean_size": 2.5}, "B2GP-PLYP-D3(BJ) against ωB97M-V": {"on_each_member's_sign": {"agree": 7, "disagree": 0}, "on_each_pair's_order": {"agree": 20, "disagree": 1}, "mean_difference": -0.129, "mean_absolute_difference_as_percent_of_the_mean_size": 11.6, "mean_absolute_difference_in_changes_between_members_as_percent_of_their_mean_size": 11.5}, "CCSD(T) against ωB97M-V": {"on_each_member's_sign": {"agree": 7, "disagree": 0}, "on_each_pair's_order": {"agree": 20, "disagree": 1}, "mean_difference": -0.0743, "mean_absolute_difference_as_percent_of_the_mean_size": 6.1, "mean_absolute_difference_in_changes_between_members_as_percent_of_their_mean_size": 4.3}}}, {"quantity": "the threshold at 0 K of dissociative ionisation, in eV", "methods_and_checks": ["A threshold is the least energy that an electron has to bring for the parts at rest, with no barrier or resonance calculated, and a negative one means that the step gives out energy. Single points in PySCF, in a triple-zeta basis with diffuse functions (quadruple zeta for CCSD(T)), on ωB97X-D3(BJ) structures, with a shared spin–orbit shift and, unless the value is vertical, zero-point energy. A member may never have been made. Each ion has the lowest form that any start reached. Other isomers weren't searched for, and may lie lower. The check that follows covers only the members that are marked as within it. On 16 measured thresholds of dissociative ionisation (of halomethanes, three hydrides and three carbonyls), ωB97M-V is off by a mean of 0.25 eV (2.1%), which passes the limit of 3% that was set beforehand, as do its trends."], "members": [{"member": "e⁻ + Ge(O)H → GeO⁺ + H + 2 e⁻ (X = H)", "ωB97M-V": 11.3, "PBE0-D3(BJ)": 11.44, "r²SCAN-D4": 11.73, "B2GP-PLYP-D3(BJ)": 11.4, "CCSD(T)": 11.63}, {"member": "e⁻ + Ge(O)Me → GeO⁺ + CH3 + 2 e⁻ (X = Me)", "ωB97M-V": 11.21, "PBE0-D3(BJ)": 11.39, "r²SCAN-D4": 11.5, "B2GP-PLYP-D3(BJ)": 11.4, "CCSD(T)": 11.51}, {"member": "e⁻ + GeOF → GeO⁺ + F + 2 e⁻ (X = F)", "ωB97M-V": 13.29, "PBE0-D3(BJ)": 13.39, "r²SCAN-D4": 13.73, "B2GP-PLYP-D3(BJ)": 13.29, "CCSD(T)": 13.53}, {"member": "e⁻ + GeOCl → GeO⁺ + Cl + 2 e⁻ (X = Cl)", "ωB97M-V": 12.08, "PBE0-D3(BJ)": 12.31, "r²SCAN-D4": 12.58, "B2GP-PLYP-D3(BJ)": 12.1, "CCSD(T)": 12.31}, {"member": "e⁻ + GeOBr → GeO⁺ + Br + 2 e⁻ (X = Br)", "ωB97M-V": 11.48, "PBE0-D3(BJ)": 11.82, "r²SCAN-D4": 12.1, "B2GP-PLYP-D3(BJ)": 11.64, "CCSD(T)": 11.79}, {"member": "e⁻ + GeOI → GeO⁺ + I + 2 e⁻ (X = I)", "note": "ωB97M-V is 0.35 eV from CCSD(T) for this value, so the main value is unsure.", "ωB97M-V": 10.9, "PBE0-D3(BJ)": 11.28, "r²SCAN-D4": 11.53, "B2GP-PLYP-D3(BJ)": 11.19, "CCSD(T)": 11.25}, {"member": "e⁻ + GeO(OH) → GeO⁺ + OH + 2 e⁻ (X = OH, hydroxo)", "ωB97M-V": 12.31, "PBE0-D3(BJ)": 12.44, "r²SCAN-D4": 12.69, "B2GP-PLYP-D3(BJ)": 12.37, "CCSD(T)": 12.6}], "agreement": {"margin": 0.05, "all methods": {"on_each_member's_sign": {"agree": 7, "disagree": 0}, "on_each_pair's_order": {"agree": 19, "disagree": 0, "too_close_to_tell": 2}}, "PBE0-D3(BJ) against ωB97M-V": {"on_each_member's_sign": {"agree": 7, "disagree": 0}, "on_each_pair's_order": {"agree": 20, "disagree": 0, "too_close_to_tell": 1}, "mean_difference": 0.214, "mean_absolute_difference_as_percent_of_the_mean_size": 1.8, "mean_absolute_difference_in_changes_between_members_as_percent_of_their_mean_size": 13.3}, "r²SCAN-D4 against ωB97M-V": {"on_each_member's_sign": {"agree": 7, "disagree": 0}, "on_each_pair's_order": {"agree": 20, "disagree": 0, "too_close_to_tell": 1}, "mean_difference": 0.47, "mean_absolute_difference_as_percent_of_the_mean_size": 4.0, "mean_absolute_difference_in_changes_between_members_as_percent_of_their_mean_size": 15.5}, "B2GP-PLYP-D3(BJ) against ωB97M-V": {"on_each_member's_sign": {"agree": 7, "disagree": 0}, "on_each_pair's_order": {"agree": 20, "disagree": 0, "too_close_to_tell": 1}, "mean_difference": 0.117, "mean_absolute_difference_as_percent_of_the_mean_size": 1.0, "mean_absolute_difference_in_changes_between_members_as_percent_of_their_mean_size": 12.9}, "CCSD(T) against ωB97M-V": {"on_each_member's_sign": {"agree": 7, "disagree": 0}, "on_each_pair's_order": {"agree": 21, "disagree": 0}, "mean_difference": 0.293, "mean_absolute_difference_as_percent_of_the_mean_size": 2.5, "mean_absolute_difference_in_changes_between_members_as_percent_of_their_mean_size": 5.5}}}, {"quantity": "the threshold at 0 K of dissociative attachment, with the electron on what remains, in eV", "methods_and_checks": ["A threshold is the least energy that an electron has to bring for the parts at rest, with no barrier or resonance calculated, and a negative one means that the step gives out energy. Single points in PySCF, in a triple-zeta basis with diffuse functions (quadruple zeta for CCSD(T)), on ωB97X-D3(BJ) structures, with a shared spin–orbit shift and, unless the value is vertical, zero-point energy. A member may never have been made. Each ion has the lowest form that any start reached. Other isomers weren't searched for, and may lie lower. Thresholds of attachment aren't checked against measurements."], "members": [{"member": "e⁻ + Ge(O)H → GeO⁻ + H (X = H)", "ωB97M-V": 0.4, "PBE0-D3(BJ)": 0.39, "r²SCAN-D4": 0.46, "B2GP-PLYP-D3(BJ)": 0.23, "CCSD(T)": 0.38}, {"member": "e⁻ + Ge(O)Me → GeO⁻ + CH3 (X = Me)", "ωB97M-V": 0.31, "PBE0-D3(BJ)": 0.35, "r²SCAN-D4": 0.23, "B2GP-PLYP-D3(BJ)": 0.23, "CCSD(T)": 0.26}, {"member": "e⁻ + GeOF → GeO⁻ + F (X = F)", "ωB97M-V": 2.38, "PBE0-D3(BJ)": 2.34, "r²SCAN-D4": 2.46, "B2GP-PLYP-D3(BJ)": 2.11, "CCSD(T)": 2.28}, {"member": "e⁻ + GeOCl → GeO⁻ + Cl (X = Cl)", "ωB97M-V": 1.17, "PBE0-D3(BJ)": 1.26, "r²SCAN-D4": 1.31, "B2GP-PLYP-D3(BJ)": 0.93, "CCSD(T)": 1.06}, {"member": "e⁻ + GeOBr → GeO⁻ + Br (X = Br)", "ωB97M-V": 0.57, "PBE0-D3(BJ)": 0.77, "r²SCAN-D4": 0.83, "B2GP-PLYP-D3(BJ)": 0.47, "CCSD(T)": 0.54}, {"member": "e⁻ + GeOI → GeO⁻ + I (X = I)", "ωB97M-V": -0.01, "PBE0-D3(BJ)": 0.23, "r²SCAN-D4": 0.26, "B2GP-PLYP-D3(BJ)": 0.01, "CCSD(T)": 0.0}, {"member": "e⁻ + GeO(OH) → GeO⁻ + OH (X = OH, hydroxo)", "ωB97M-V": 1.41, "PBE0-D3(BJ)": 1.4, "r²SCAN-D4": 1.42, "B2GP-PLYP-D3(BJ)": 1.19, "CCSD(T)": 1.34}], "agreement": {"margin": 0.05, "all methods": {"on_each_member's_sign": {"agree": 6, "disagree": 0, "too_close_to_tell": 1}, "on_each_pair's_order": {"agree": 19, "disagree": 0, "too_close_to_tell": 2}}, "PBE0-D3(BJ) against ωB97M-V": {"on_each_member's_sign": {"agree": 6, "disagree": 0, "too_close_to_tell": 1}, "on_each_pair's_order": {"agree": 20, "disagree": 0, "too_close_to_tell": 1}, "mean_difference": 0.0729, "mean_absolute_difference_as_percent_of_the_mean_size": 10.1, "mean_absolute_difference_in_changes_between_members_as_percent_of_their_mean_size": 13.4}, "r²SCAN-D4 against ωB97M-V": {"on_each_member's_sign": {"agree": 6, "disagree": 0, "too_close_to_tell": 1}, "on_each_pair's_order": {"agree": 20, "disagree": 0, "too_close_to_tell": 1}, "mean_difference": 0.106, "mean_absolute_difference_as_percent_of_the_mean_size": 14.4, "mean_absolute_difference_in_changes_between_members_as_percent_of_their_mean_size": 16.1}, "B2GP-PLYP-D3(BJ) against ωB97M-V": {"on_each_member's_sign": {"agree": 6, "disagree": 0, "too_close_to_tell": 1}, "on_each_pair's_order": {"agree": 20, "disagree": 0, "too_close_to_tell": 1}, "mean_difference": -0.151, "mean_absolute_difference_as_percent_of_the_mean_size": 17.6, "mean_absolute_difference_in_changes_between_members_as_percent_of_their_mean_size": 12.9}, "CCSD(T) against ωB97M-V": {"on_each_member's_sign": {"agree": 6, "disagree": 0, "too_close_to_tell": 1}, "on_each_pair's_order": {"agree": 21, "disagree": 0}, "mean_difference": -0.0529, "mean_absolute_difference_as_percent_of_the_mean_size": 6.2, "mean_absolute_difference_in_changes_between_members_as_percent_of_their_mean_size": 5.5}}}]}